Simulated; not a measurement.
{"material": "amorphous Sc₂O₃ on InSb", "family": "amorphous insulators on silicon, germanium and other cubic channels", "design": {"channel": "InSb", "host": "Sc", "guest": null, "share": 0.2, "nitrogen": 0}, "what": "one periodic stack of amorphous Sc₂O₃ and InSb(001), with two interfaces", "formula": "In48Sc74O123Sb40", "method": "A stack is periodic, with two abrupt interfaces on InSb(001), and has no native oxide, interlayer, hydrogen or fixed charge. Both of the channel's faces end in In. The insulator has just enough extra anions to take the electrons of the faces' cut bonds. The insulator was melted and quenched between the faces by the learned potential PET-MAD, with every mass set to 25 u, under restraints that keep the channel whole, its back bonds free of anions, the anions apart and the film unpolarised. Then r²SCAN relaxed it for up to about eight steps at one k-point, with the channel's inner planes held, and lined up the two sides by the potentials at their atoms. The insulator's edges are medians over 6 cells of the glass alone, which PET-MAD quenched and r²SCAN relaxed. They are from PBE0 with 1/ε∞ of exact exchange, in one snapshot of PET-MAD's zero-point and 300 K vibrations. The channel's edges are HSE06's at r²SCAN's lattice, with the valence edge raised as spin–orbit coupling raises r²SCAN's. The code is our DFT code, but for the channel's lattice and spin–orbit shift and the glass's ε∞, which are VASP's.", "check_against_measurements": {"summary": "This method failed its check, against internal photoemission from one group on 12 channels and photoemission from seven groups on silicon. Between channels, a change in the insulator's conduction edge over the channel's valence edge was 0.68 eV off (root mean square), where 0.5 was allowed and predicting no change gives 0.70. A change of insulator was 0.69 eV off for electrons, against 0.64, and 0.87 for holes, against 0.92. Without silica, both were about twice as far off as predicting no change. Against internal photoemission, the conduction edges of insulators other than silica lay 0.5 eV too low on silicon, on average, and 0.5 eV too high on germanium. Barriers for holes were 0.7 eV too high on average, and Al₂O₃'s and HfO₂'s on silicon 0.9 to 2.3 eV too high. Nine of the alloy channels weren't compared, SiGe among them. The channel's gap, which the barrier for electrons subtracts, is unchecked, as are the density, the permittivity and the bonds.", "properties": {}}, "caveats": ["The potential feels no long-range field, and it sets where the ions near the interface end up, and so the interface's dipole. Melting eight pairs again in r²SCAN moved their mean barriers by up to 0.7 eV, and the standard errors leave that out.", "A stack has a gap if r²SCAN gives it over 0.3 eV at its one k-point. The others are averaged in, and the mean is unsound if they are the majority.", "By our own rule, a cell is partly crystallised if its cations' strongest Bragg peak is over half a perfect crystal's. Glassy ones have 0.15 to 0.4 of it, and some lie between.", "The hybrid's gaps of these glasses can miss those of real films by about 2 eV either way. Silica's is 9.9 eV against a measured 8.9 (Afanas'ev and Stesmans, 2000)."], "caution": "Some of these results are doubtful; see the notes after them.", "this_stack": {"electron_barrier_ev": 3.284, "hole_barrier_ev": 2.477, "r2scan_gap_at_one_k_point_ev": 1.009}, "mean_of_all_stacks": {"electron_barrier_ev": 3.278, "hole_barrier_ev": 2.483, "percent_with_a_gap": 90.0}, "partly_crystallised": false, "strongest_bragg_peak_of_the_cations": 0.226, "mean_atom_of_the_channel_faces": {"bonds_to_insulator_anions": 2.125, "bonds_to_insulator_cations": 0.375, "bonds_along_the_face": 0.0, "share_with_under_four_bonds": 0.125}, "largest_force_left_ev_angstrom": 0.084, "quench_ps": 14.4, "structure_from_learned_potential": {"lattice_angstrom": [[13.113, 0.0, 0.0], [0.0, 13.113, 0.0], [0.0, 0.0, 34.224]], "sites_fractional": [["In", 0.9806, 0.9582, 0.4803], ["In", 0.2593, 0.2626, 0.478], ["In", 0.0072, 0.5381, 0.5025], ["In", 0.2228, 0.7211, 0.4663], ["In", 0.5286, 0.0177, 0.4755], ["In", 0.7457, 0.2093, 0.4826], ["In", 0.4729, 0.4552, 0.4883], ["In", 0.7623, 0.7729, 0.4887], ["Sb", 0.1148, 0.3896, 0.4385], ["Sb", 0.3726, 0.1197, 0.4329], ["Sb", 0.1155, 0.8696, 0.4259], ["Sb", 0.3837, 0.6101, 0.4328], ["Sb", 0.6318, 0.37, 0.4374], ["Sb", 0.8902, 0.1173, 0.4346], ["Sb", 0.631, 0.8689, 0.4322], ["Sb", 0.8734, 0.6248, 0.442], ["In", 0.0111, 0.2593, 0.3855], ["In", 0.2502, 0.0011, 0.3828], ["In", 0.9876, 0.7381, 0.3831], ["In", 0.2469, 0.496, 0.385], ["In", 0.5012, 0.2506, 0.386], ["In", 0.7521, 0.0007, 0.3843], ["In", 0.4975, 0.7461, 0.3843], ["In", 0.7487, 0.5014, 0.387], ["Sb", 0.125, 0.125, 0.3353], ["Sb", 0.375, 0.375, 0.3353], ["Sb", 0.125, 0.625, 0.3353], ["Sb", 0.375, 0.875, 0.3353], ["Sb", 0.625, 0.125, 0.3353], ["Sb", 0.875, 0.375, 0.3353], ["Sb", 0.625, 0.625, 0.3353], ["Sb", 0.875, 0.875, 0.3353], ["In", 0.0, 0.0, 0.2874], ["In", 0.25, 0.25, 0.2874], ["In", 0.0, 0.5, 0.2874], ["In", 0.25, 0.75, 0.2874], ["In", 0.5, 0.0, 0.2874], ["In", 0.75, 0.25, 0.2874], ["In", 0.5, 0.5, 0.2874], ["In", 0.75, 0.75, 0.2874], ["Sb", 0.125, 0.375, 0.2395], ["Sb", 0.375, 0.125, 0.2395], ["Sb", 0.125, 0.875, 0.2395], ["Sb", 0.375, 0.625, 0.2395], ["Sb", 0.625, 0.375, 0.2395], ["Sb", 0.875, 0.125, 0.2395], ["Sb", 0.625, 0.875, 0.2395], ["Sb", 0.875, 0.625, 0.2395], ["In", 0.0, 0.25, 0.1916], ["In", 0.25, 0.0, 0.1916], ["In", 0.0, 0.75, 0.1916], ["In", 0.25, 0.5, 0.1916], ["In", 0.5, 0.25, 0.1916], ["In", 0.75, 0.0, 0.1916], ["In", 0.5, 0.75, 0.1916], ["In", 0.75, 0.5, 0.1916], ["Sb", 0.125, 0.125, 0.1437], ["Sb", 0.375, 0.375, 0.1437], ["Sb", 0.125, 0.625, 0.1437], ["Sb", 0.375, 0.875, 0.1437], ["Sb", 0.625, 0.125, 0.1437], ["Sb", 0.875, 0.375, 0.1437], ["Sb", 0.625, 0.625, 0.1437], ["Sb", 0.875, 0.875, 0.1437], ["In", 0.9974, 0.0052, 0.0944], ["In", 0.2523, 0.2454, 0.0967], ["In", 0.9922, 0.5073, 0.0949], ["In", 0.2508, 0.7489, 0.0958], ["In", 0.5072, 0.9931, 0.0954], ["In", 0.7477, 0.255, 0.0947], ["In", 0.5015, 0.5028, 0.0933], ["In", 0.7485, 0.7491, 0.0946], ["Sb", 0.1255, 0.3767, 0.0511], ["Sb", 0.3861, 0.1278, 0.0484], ["Sb", 0.1222, 0.8724, 0.0477], ["Sb", 0.3733, 0.6306, 0.0449], ["Sb", 0.6475, 0.3983, 0.0447], ["Sb", 0.8667, 0.127, 0.0442], ["Sb", 0.6334, 0.8772, 0.0454], ["Sb", 0.8629, 0.6212, 0.0429], ["In", 0.9962, 0.2611, 0.0036], ["In", 0.2936, 0.9587, 0.0116], ["In", 0.9672, 0.7725, 0.002], ["In", 0.2655, 0.4782, 0.0027], ["In", 0.4941, 0.2917, 0.0086], ["In", 0.7532, 0.0005, 0.9901], ["In", 0.4957, 0.7641, 0.9975], ["In", 0.7564, 0.5147, 0.9775], ["O", 0.5156, 0.3584, 0.728], ["O", 0.1877, 0.526, 0.6412], ["O", 0.1463, 0.2802, 0.5836], ["O", 0.6361, 0.5899, 0.5796], ["Sc", 0.923, 0.7754, 0.7556], ["O", 0.4806, 0.7809, 0.7082], ["Sc", 0.6192, 0.7707, 0.7368], ["Sc", 0.6282, 0.0962, 0.6808], ["Sc", 0.0222, 0.6338, 0.8161], ["O", 0.5498, 0.7492, 0.6138], ["O", 0.2736, 0.5335, 0.7709], ["O", 0.521, 0.1569, 0.8154], ["O", 0.5167, 0.7365, 0.9376], ["Sc", 0.0071, 0.5618, 0.6788], ["O", 0.9848, 0.4885, 0.6211], ["Sc", 0.3868, 0.3767, 0.9306], ["Sc", 0.0926, 0.4177, 0.9212], ["Sc", 0.0242, 0.178, 0.7761], ["Sc", 0.0695, 0.7086, 0.9002], ["O", 0.9931, 0.2971, 0.9466], ["O", 0.4491, 0.9132, 0.5994], ["O", 0.5936, 0.8971, 0.7739], ["O", 0.9577, 0.8008, 0.5821], ["O", 0.0095, 0.1114, 0.7137], ["Sc", 0.4227, 0.0433, 0.5725], ["O", 0.2333, 0.4305, 0.9457], ["Sc", 0.6374, 0.4946, 0.8947], ["Sc", 0.0511, 0.2736, 0.5408], ["O", 0.7872, 0.2603, 0.8743], ["O", 0.8692, 0.6834, 0.8], ["O", 0.3038, 0.7394, 0.7722], ["O", 0.237, 0.7204, 0.6925], ["Sc", 0.4968, 0.8522, 0.6543], ["O", 0.564, 0.3344, 0.6388], ["Sc", 0.6237, 0.4792, 0.7455], ["O", 0.0126, 0.8903, 0.7274], ["O", 0.8703, 0.1084, 0.7724], ["O", 0.1967, 0.9191, 0.8289], ["Sc", 0.0265, 0.366, 0.8349], ["Sc", 0.7823, 0.6209, 0.6913], ["O", 0.0994, 0.9385, 0.6609], ["Sc", 0.8825, 0.558, 0.8994], ["O", 0.8746, 0.0371, 0.5856], ["Sc", 0.0413, 0.9687, 0.8279], ["Sc", 0.7483, 0.8884, 0.6719], ["O", 0.9936, 0.1165, 0.8331], ["O", 0.1242, 0.3148, 0.6591], ["O", 0.3551, 0.9206, 0.6704], ["Sc", 0.4476, 0.2244, 0.6315], ["Sc", 0.2447, 0.6063, 0.5453], ["O", 0.0644, 0.6978, 0.7676], ["Sc", 0.5554, 0.8212, 0.8243], ["O", 0.9197, 0.6968, 0.703], ["Sc", 0.4976, 0.0969, 0.9415], ["O", 0.9133, 0.2765, 0.5648], ["O", 0.3837, 0.329, 0.7976], ["O", 0.9011, 0.5661, 0.5505], ["O", 0.0394, 0.423, 0.5452], ["O", 0.3964, 0.104, 0.7543], ["O", 0.8677, 0.8878, 0.9871], ["Sc", 0.004, 0.2442, 0.684], ["Sc", 0.5259, 0.029, 0.7781], ["O", 0.3817, 0.552, 0.8437], ["Sc", 0.8376, 0.891, 0.5687], ["O", 0.3739, 0.4933, 0.694], ["Sc", 0.3396, 0.8242, 0.5641], ["Sc", 0.1245, 0.4303, 0.6006], ["O", 0.1256, 0.0707, 0.6017], ["O", 0.8139, 0.0331, 0.9332], ["O", 0.043, 0.4873, 0.8009], ["O", 0.7877, 0.298, 0.7138], ["O", 0.0519, 0.6909, 0.6472], ["O", 0.9048, 0.3088, 0.8045], ["O", 0.599, 0.1387, 0.7409], ["Sc", 0.3757, 0.4344, 0.7499], ["O", 0.7076, 0.1854, 0.641], ["O", 0.7198, 0.2111, 0.5445], ["Sc", 0.4564, 0.4184, 0.8412], ["O", 0.4068, 0.5456, 0.535], ["Sc", 0.7214, 0.6318, 0.8079], ["Sc", 0.2656, 0.786, 0.8387], ["O", 0.3925, 0.8795, 0.9776], ["O", 0.1306, 0.2884, 0.7989], ["O", 0.4022, 0.4095, 0.9913], ["O", 0.7301, 0.0667, 0.8509], ["O", 0.616, 0.0135, 0.9574], ["Sc", 0.6872, 0.9932, 0.8992], ["Sc", 0.1356, 0.4083, 0.7572], ["O", 0.761, 0.3885, 0.6093], ["Sc", 0.852, 0.3373, 0.9207], ["Sc", 0.8606, 0.8102, 0.8456], ["O", 0.7016, 0.6287, 0.7443], ["Sc", 0.4819, 0.6374, 0.5785], ["O", 0.3742, 0.3349, 0.5121], ["O", 0.7336, 0.6157, 0.9281], ["O", 0.1426, 0.3499, 0.8736], ["O", 0.2436, 0.4661, 0.5673], ["O", 0.1532, 0.5975, 0.496], ["Sc", 0.7026, 0.7094, 0.6107], ["Sc", 0.1693, 0.0509, 0.5449], ["O", 0.9262, 0.415, 0.8779], ["Sc", 0.637, 0.2065, 0.8521], ["O", 0.3684, 0.3238, 0.8755], ["O", 0.7626, 0.5259, 0.8549], ["O", 0.8922, 0.4759, 0.9503], ["O", 0.6456, 0.488, 0.6849], ["O", 0.1406, 0.7009, 0.8476], ["Sc", 0.8832, 0.992, 0.7312], ["Sc", 0.2464, 0.4169, 0.6763], ["O", 0.779, 0.8497, 0.9011], ["O", 0.7184, 0.2375, 0.8024], ["O", 0.0091, 0.3198, 0.7357], ["O", 0.0158, 0.7894, 0.9454], ["O", 0.5638, 0.7014, 0.7865], ["Sc", 0.8927, 0.4302, 0.5797], ["O", 0.71, 0.4019, 0.9347], ["O", 0.5815, 0.6323, 0.8713], ["O", 0.2548, 0.3507, 0.7291], ["Sc", 0.6574, 0.742, 0.901], ["O", 0.7632, 0.0594, 0.7065], ["O", 0.8816, 0.4959, 0.7031], ["O", 0.3289, 0.6796, 0.5928], ["O", 0.328, 0.3203, 0.6349], ["Sc", 0.8148, 0.1816, 0.5938], ["O", 0.8971, 0.9315, 0.6618], ["O", 0.6893, 0.7437, 0.6762], ["O", 0.4757, 0.1349, 0.6758], ["O", 0.5893, 0.1638, 0.4841], ["Sc", 0.2081, 0.2052, 0.6284], ["O", 0.3183, 0.7686, 0.8973], ["O", 0.4257, 0.9683, 0.8184], ["Sc", 0.8729, 0.3959, 0.7464], ["O", 0.2166, 0.098, 0.6799], ["Sc", 0.3323, 0.816, 0.7197], ["Sc", 0.9799, 0.0372, 0.6296], ["O", 0.4627, 0.243, 0.9521], ["O", 0.859, 0.8914, 0.5081], ["O", 0.1158, 0.654, 0.5761], ["Sc", 0.5727, 0.8552, 0.5635], ["Sc", 0.3538, 0.0592, 0.6995], ["O", 0.8282, 0.6379, 0.6309], ["O", 0.0527, 0.5638, 0.9124], ["O", 0.7116, 0.7885, 0.5466], ["Sc", 0.7113, 0.332, 0.6606], ["O", 0.5612, 0.1173, 0.8907], ["Sc", 0.4158, 0.6356, 0.7949], ["O", 0.2364, 0.768, 0.5258], ["O", 0.1174, 0.5192, 0.7156], ["O", 0.2072, 0.8426, 0.6017], ["Sc", 0.2301, 0.9739, 0.6331], ["O", 0.2682, 0.952, 0.7381], ["Sc", 0.8454, 0.1541, 0.8317], ["O", 0.4895, 0.1835, 0.5778], ["Sc", 0.5721, 0.2358, 0.5355], ["Sc", 0.2057, 0.6768, 0.6339], ["Sc", 0.903, 0.9066, 0.9275], ["O", 0.6084, 0.3742, 0.8527], ["O", 0.3295, 0.1076, 0.6159], ["O", 0.5364, 0.9879, 0.5352], ["Sc", 0.7479, 0.1788, 0.7488], ["O", 0.5694, 0.8767, 0.8838], ["O", 0.977, 0.9006, 0.8753], ["Sc", 0.9586, 0.6475, 0.5971], ["O", 0.9298, 0.8875, 0.8006], ["O", 0.4226, 0.7466, 0.8375], ["O", 0.4699, 0.7648, 0.5415], ["Sc", 0.2699, 0.0198, 0.7937], ["O", 0.302, 0.9815, 0.5471], ["O", 0.9371, 0.6854, 0.8706], ["Sc", 0.3819, 0.4153, 0.5666], ["O", 0.5521, 0.3868, 0.5442], ["O", 0.1226, 0.0582, 0.7761], ["O", 0.5003, 0.505, 0.7808], ["O", 0.7474, 0.4507, 0.7784], ["Sc", 0.0, 0.8215, 0.674], ["O", 0.1492, 0.1745, 0.5118], ["O", 0.9329, 0.1787, 0.6389], ["Sc", 0.4249, 0.8628, 0.9168], ["Sc", 0.6193, 0.4469, 0.5907], ["Sc", 0.4995, 0.452, 0.6679], ["Sc", 0.7734, 0.3784, 0.8309], ["Sc", 0.1232, 0.0031, 0.7179], ["Sc", 0.4797, 0.2353, 0.7633], ["Sc", 0.1933, 0.6433, 0.7437], ["O", 0.2915, 0.133, 0.8357], ["Sc", 0.1057, 0.8073, 0.5605], ["O", 0.7972, 0.8595, 0.7311], ["Sc", 0.4345, 0.6387, 0.8865], ["O", 0.3951, 0.0157, 0.9112], ["O", 0.7086, 0.7641, 0.8385], ["O", 0.4788, 0.4845, 0.9079], ["O", 0.4725, 0.4953, 0.61], ["O", 0.0754, 0.9417, 0.5296], ["Sc", 0.2583, 0.2795, 0.8373], ["O", 0.7345, 0.8651, 0.612], ["O", 0.6037, 0.9494, 0.6718], ["Sc", 0.4247, 0.0815, 0.8574]]}, "structure_after_r2scan": {"lattice_angstrom": [[13.113, 0.0, 0.0], [0.0, 13.113, 0.0], [0.0, 0.0, 34.224]], "sites_fractional": [["In", 0.9772, 0.9564, 0.4794], ["In", 0.2548, 0.2605, 0.4771], ["In", 0.0092, 0.5349, 0.5005], ["In", 0.2236, 0.7188, 0.4641], ["In", 0.5269, 0.016, 0.4745], ["In", 0.7419, 0.2113, 0.4803], ["In", 0.4694, 0.4497, 0.4892], ["In", 0.7618, 0.7697, 0.4871], ["Sb", 0.1147, 0.3885, 0.4367], ["Sb", 0.371, 0.1198, 0.4323], ["Sb", 0.114, 0.8682, 0.4251], ["Sb", 0.386, 0.6081, 0.4323], ["Sb", 0.6296, 0.3724, 0.4372], ["Sb", 0.8879, 0.1166, 0.4338], ["Sb", 0.6297, 0.8677, 0.4312], ["Sb", 0.8745, 0.624, 0.4409], ["In", 0.0094, 0.2571, 0.3853], ["In", 0.2486, 0.9997, 0.3829], ["In", 0.9868, 0.7371, 0.3827], ["In", 0.2476, 0.4967, 0.3847], ["In", 0.5014, 0.2504, 0.3862], ["In", 0.7508, 0.9996, 0.3842], ["In", 0.4969, 0.7455, 0.384], ["In", 0.7491, 0.5017, 0.3871], ["Sb", 0.125, 0.125, 0.3353], ["Sb", 0.375, 0.375, 0.3353], ["Sb", 0.125, 0.625, 0.3353], ["Sb", 0.375, 0.875, 0.3353], ["Sb", 0.625, 0.125, 0.3353], ["Sb", 0.875, 0.375, 0.3353], ["Sb", 0.625, 0.625, 0.3353], ["Sb", 0.875, 0.875, 0.3353], ["In", 0.0, 0.0, 0.2874], ["In", 0.25, 0.25, 0.2874], ["In", 0.0, 0.5, 0.2874], ["In", 0.25, 0.75, 0.2874], ["In", 0.5, 0.0, 0.2874], ["In", 0.75, 0.25, 0.2874], ["In", 0.5, 0.5, 0.2874], ["In", 0.75, 0.75, 0.2874], ["Sb", 0.125, 0.375, 0.2395], ["Sb", 0.375, 0.125, 0.2395], ["Sb", 0.125, 0.875, 0.2395], ["Sb", 0.375, 0.625, 0.2395], ["Sb", 0.625, 0.375, 0.2395], ["Sb", 0.875, 0.125, 0.2395], ["Sb", 0.625, 0.875, 0.2395], ["Sb", 0.875, 0.625, 0.2395], ["In", 0.0, 0.25, 0.1916], ["In", 0.25, 0.0, 0.1916], ["In", 0.0, 0.75, 0.1916], ["In", 0.25, 0.5, 0.1916], ["In", 0.5, 0.25, 0.1916], ["In", 0.75, 0.0, 0.1916], ["In", 0.5, 0.75, 0.1916], ["In", 0.75, 0.5, 0.1916], ["Sb", 0.125, 0.125, 0.1437], ["Sb", 0.375, 0.375, 0.1437], ["Sb", 0.125, 0.625, 0.1437], ["Sb", 0.375, 0.875, 0.1437], ["Sb", 0.625, 0.125, 0.1437], ["Sb", 0.875, 0.375, 0.1437], ["Sb", 0.625, 0.625, 0.1437], ["Sb", 0.875, 0.875, 0.1437], ["In", 0.9975, 0.0056, 0.0938], ["In", 0.2503, 0.2469, 0.0964], ["In", 0.9919, 0.5073, 0.0945], ["In", 0.2519, 0.748, 0.0951], ["In", 0.5058, 0.995, 0.0957], ["In", 0.7468, 0.2564, 0.094], ["In", 0.5013, 0.5032, 0.0925], ["In", 0.7491, 0.7492, 0.0942], ["Sb", 0.1253, 0.3783, 0.0497], ["Sb", 0.384, 0.1287, 0.0479], ["Sb", 0.1236, 0.8732, 0.0468], ["Sb", 0.3749, 0.6318, 0.043], ["Sb", 0.6463, 0.3984, 0.0429], ["Sb", 0.8665, 0.1287, 0.0429], ["Sb", 0.6378, 0.8846, 0.046], ["Sb", 0.8653, 0.6234, 0.0416], ["In", 0.9946, 0.2652, 0.002], ["In", 0.2938, 0.9603, 0.0095], ["In", 0.9702, 0.7767, 0.9998], ["In", 0.2644, 0.4792, 0.0006], ["In", 0.4905, 0.2902, 0.0075], ["In", 0.7579, 0.0026, 0.9874], ["In", 0.5003, 0.7724, 0.9995], ["In", 0.7619, 0.5142, 0.976], ["O", 0.5096, 0.3518, 0.7245], ["O", 0.1749, 0.5233, 0.6387], ["O", 0.1467, 0.2749, 0.5795], ["O", 0.6313, 0.5861, 0.5779], ["Sc", 0.9291, 0.7685, 0.7518], ["O", 0.4832, 0.787, 0.709], ["Sc", 0.6312, 0.7736, 0.7345], ["Sc", 0.6278, 0.0932, 0.6804], ["Sc", 0.0282, 0.6328, 0.8142], ["O", 0.5439, 0.7434, 0.6131], ["O", 0.2535, 0.5184, 0.7684], ["O", 0.5193, 0.1551, 0.814], ["O", 0.5368, 0.7502, 0.9415], ["Sc", 0.0099, 0.5568, 0.673], ["O", 0.9794, 0.4855, 0.6168], ["Sc", 0.3811, 0.3728, 0.93], ["Sc", 0.0873, 0.4172, 0.9189], ["Sc", 0.0233, 0.1781, 0.7736], ["Sc", 0.0706, 0.7095, 0.8977], ["O", 0.9933, 0.2924, 0.9442], ["O", 0.448, 0.9095, 0.5976], ["O", 0.5971, 0.8966, 0.7748], ["O", 0.9549, 0.7946, 0.5747], ["O", 0.0133, 0.1164, 0.7143], ["Sc", 0.4218, 0.0388, 0.5704], ["O", 0.2304, 0.4281, 0.9441], ["Sc", 0.639, 0.4955, 0.8924], ["Sc", 0.0474, 0.2673, 0.5385], ["O", 0.7863, 0.2638, 0.8721], ["O", 0.8761, 0.6826, 0.7968], ["O", 0.3058, 0.7313, 0.7685], ["O", 0.2362, 0.7168, 0.689], ["Sc", 0.4971, 0.8495, 0.6532], ["O", 0.559, 0.3291, 0.6359], ["Sc", 0.6268, 0.4849, 0.7379], ["O", 0.9996, 0.8931, 0.723], ["O", 0.8674, 0.1115, 0.7722], ["O", 0.1975, 0.9137, 0.8255], ["Sc", 0.0246, 0.3661, 0.8328], ["Sc", 0.7885, 0.6233, 0.6863], ["O", 0.0958, 0.9373, 0.6587], ["Sc", 0.8859, 0.5573, 0.8982], ["O", 0.8737, 0.0365, 0.5809], ["Sc", 0.0432, 0.969, 0.8245], ["Sc", 0.7487, 0.8894, 0.6675], ["O", 0.9934, 0.1153, 0.8315], ["O", 0.1193, 0.3109, 0.6544], ["O", 0.3535, 0.9169, 0.6679], ["Sc", 0.445, 0.2184, 0.6294], ["Sc", 0.2445, 0.6019, 0.5427], ["O", 0.0681, 0.6986, 0.7649], ["Sc", 0.5716, 0.8149, 0.8242], ["O", 0.9234, 0.695, 0.6994], ["Sc", 0.4995, 0.0957, 0.9399], ["O", 0.9122, 0.2736, 0.5644], ["O", 0.3874, 0.332, 0.7959], ["O", 0.8987, 0.5609, 0.5459], ["O", 0.0371, 0.4166, 0.5415], ["O", 0.3946, 0.1011, 0.7523], ["O", 0.8675, 0.8868, 0.9833], ["Sc", 0.0018, 0.2413, 0.6822], ["Sc", 0.523, 0.0269, 0.7776], ["O", 0.4065, 0.5474, 0.8321], ["Sc", 0.8338, 0.8883, 0.5674], ["O", 0.363, 0.4872, 0.6895], ["Sc", 0.3397, 0.821, 0.5618], ["Sc", 0.1185, 0.4237, 0.5977], ["O", 0.1249, 0.0662, 0.5986], ["O", 0.8185, 0.0354, 0.9304], ["O", 0.0371, 0.487, 0.7986], ["O", 0.7804, 0.301, 0.7125], ["O", 0.0492, 0.6897, 0.6421], ["O", 0.9018, 0.3086, 0.8032], ["O", 0.5983, 0.1349, 0.7396], ["Sc", 0.3703, 0.4341, 0.7467], ["O", 0.7064, 0.1821, 0.6402], ["O", 0.7213, 0.2095, 0.5421], ["Sc", 0.4546, 0.4058, 0.8443], ["O", 0.4026, 0.5411, 0.5338], ["Sc", 0.7321, 0.6263, 0.8033], ["Sc", 0.2719, 0.7836, 0.8343], ["O", 0.3941, 0.8804, 0.9767], ["O", 0.1278, 0.2877, 0.7965], ["O", 0.4017, 0.41, 0.9895], ["O", 0.7303, 0.0696, 0.849], ["O", 0.6197, 0.0131, 0.9551], ["Sc", 0.6898, 0.9941, 0.8975], ["Sc", 0.1361, 0.4095, 0.7553], ["O", 0.7567, 0.3849, 0.6068], ["Sc", 0.8524, 0.3359, 0.9189], ["Sc", 0.8639, 0.8083, 0.8431], ["O", 0.7079, 0.6277, 0.738], ["Sc", 0.4779, 0.6337, 0.5772], ["O", 0.3677, 0.3321, 0.5111], ["O", 0.7446, 0.6159, 0.9266], ["O", 0.1424, 0.3515, 0.8711], ["O", 0.2395, 0.4641, 0.5663], ["O", 0.1548, 0.5925, 0.492], ["Sc", 0.6968, 0.7065, 0.608], ["Sc", 0.1708, 0.047, 0.5422], ["O", 0.9339, 0.4147, 0.8783], ["Sc", 0.6373, 0.2036, 0.8501], ["O", 0.3637, 0.3129, 0.8755], ["O", 0.763, 0.5233, 0.8533], ["O", 0.8968, 0.4712, 0.9495], ["O", 0.6427, 0.4809, 0.6789], ["O", 0.1476, 0.6984, 0.846], ["Sc", 0.871, 0.9797, 0.74], ["Sc", 0.2377, 0.4124, 0.6738], ["O", 0.7842, 0.853, 0.8982], ["O", 0.7143, 0.2401, 0.7997], ["O", 0.004, 0.3204, 0.7331], ["O", 0.0178, 0.7921, 0.9429], ["O", 0.586, 0.6967, 0.7861], ["Sc", 0.8869, 0.4259, 0.5763], ["O", 0.7114, 0.4054, 0.9325], ["O", 0.5829, 0.636, 0.8747], ["O", 0.2508, 0.344, 0.7258], ["Sc", 0.6655, 0.7429, 0.9027], ["O", 0.7654, 0.0503, 0.7061], ["O", 0.8814, 0.4947, 0.6985], ["O", 0.3249, 0.6761, 0.5901], ["O", 0.3254, 0.3173, 0.6296], ["Sc", 0.8136, 0.1781, 0.5928], ["O", 0.8938, 0.9115, 0.6475], ["O", 0.6906, 0.7451, 0.6719], ["O", 0.474, 0.1293, 0.6737], ["O", 0.5877, 0.1618, 0.482], ["Sc", 0.2056, 0.2006, 0.6251], ["O", 0.3352, 0.7601, 0.8937], ["O", 0.4178, 0.9717, 0.8167], ["Sc", 0.8722, 0.3987, 0.743], ["O", 0.2148, 0.0938, 0.6769], ["Sc", 0.3306, 0.8144, 0.7168], ["Sc", 0.9796, 0.0315, 0.6247], ["O", 0.4592, 0.2405, 0.951], ["O", 0.853, 0.8922, 0.506], ["O", 0.1124, 0.6496, 0.5712], ["Sc", 0.5742, 0.854, 0.563], ["Sc", 0.3513, 0.0552, 0.6978], ["O", 0.827, 0.6396, 0.6264], ["O", 0.0531, 0.5663, 0.9119], ["O", 0.7105, 0.781, 0.5441], ["Sc", 0.7066, 0.3304, 0.6584], ["O", 0.5618, 0.1176, 0.8892], ["Sc", 0.4335, 0.6457, 0.7869], ["O", 0.2361, 0.7643, 0.523], ["O", 0.1147, 0.5152, 0.7115], ["O", 0.2047, 0.84, 0.5989], ["Sc", 0.2279, 0.9696, 0.6315], ["O", 0.2648, 0.9492, 0.7356], ["Sc", 0.8472, 0.158, 0.8305], ["O", 0.4879, 0.1785, 0.5757], ["Sc", 0.5731, 0.2313, 0.5347], ["Sc", 0.2032, 0.673, 0.6309], ["Sc", 0.9077, 0.9088, 0.9243], ["O", 0.6078, 0.3743, 0.8502], ["O", 0.3267, 0.1027, 0.6127], ["O", 0.538, 0.9851, 0.5335], ["Sc", 0.7461, 0.1792, 0.7471], ["O", 0.5762, 0.8759, 0.882], ["O", 0.9811, 0.8949, 0.8712], ["Sc", 0.9559, 0.6452, 0.5921], ["O", 0.9228, 0.8933, 0.7956], ["O", 0.4318, 0.7476, 0.8318], ["O", 0.4702, 0.7619, 0.5403], ["Sc", 0.2699, 0.0186, 0.7914], ["O", 0.3037, 0.9772, 0.5429], ["O", 0.9413, 0.6822, 0.8672], ["Sc", 0.3748, 0.4087, 0.5677], ["O", 0.5486, 0.3822, 0.5426], ["O", 0.1186, 0.0531, 0.7749], ["O", 0.4932, 0.5335, 0.7547], ["O", 0.7468, 0.459, 0.7764], ["Sc", 0.9979, 0.8188, 0.6693], ["O", 0.1445, 0.169, 0.5082], ["O", 0.9321, 0.1701, 0.6374], ["Sc", 0.4364, 0.8596, 0.9161], ["Sc", 0.6136, 0.4432, 0.5898], ["Sc", 0.492, 0.4443, 0.6665], ["Sc", 0.7676, 0.3783, 0.8272], ["Sc", 0.1174, 0.0029, 0.7159], ["Sc", 0.4779, 0.2332, 0.7609], ["Sc", 0.1932, 0.6373, 0.7399], ["O", 0.2876, 0.1327, 0.8332], ["Sc", 0.1048, 0.8032, 0.557], ["O", 0.7876, 0.8491, 0.7293], ["Sc", 0.4339, 0.6342, 0.8788], ["O", 0.3997, 0.0114, 0.9096], ["O", 0.7177, 0.755, 0.8388], ["O", 0.4709, 0.4788, 0.9025], ["O", 0.4673, 0.4911, 0.6083], ["O", 0.0755, 0.9392, 0.527], ["Sc", 0.2536, 0.2783, 0.835], ["O", 0.7165, 0.8676, 0.6066], ["O", 0.604, 0.948, 0.6694], ["Sc", 0.4209, 0.083, 0.8561]]}, "definitions": "The barrier for holes is the channel's valence edge less the insulator's, and that for electrons is the insulator's conduction edge less the channel's. By our own rule, the glass's valence edge passes over one filled level for every 20 anions, which in oxides usually puts it 0.2 to 0.7 eV under the highest, and with nitrogen can put it further. Its conduction edge passes over up to as many empty levels that are spread over fewer than ten atoms.", "notes_on_the_results": {"caveats": ["The channel has next to no gap in this calculation, and any that the real one has would lower the barrier for electrons."]}, "run_times": ["r²SCAN and HSE06 on the channel's crystal in our DFT code (8 atoms): 59 s on 16 vCPUs (AMD EPYC).", "melt, quench and vibrations of the glass with PET-MAD, 6 runs (105 atoms): 959 to 2,937 s each on 4 vCPUs (AMD EPYC, Intel Xeon).", "r²SCAN relaxation of the glass in our DFT code, 6 runs (105 atoms): 75 to 466 s each on 16 vCPUs (AMD EPYC, Intel Xeon).", "levels of the glass in our DFT code, once with HSE06 and twice with dielectric-dependent PBE0, 6 runs (105 atoms): 253 to 497 s each on 16 vCPUs (AMD EPYC).", "melt and quench of the insulator on the channel with PET-MAD, 10 runs (285 atoms): 761 to 2,322 s each on 16 vCPUs (AMD EPYC, Intel Xeon).", "r²SCAN relaxation of the stack in our DFT code, 10 runs (285 atoms): 417 to 1,262 s each on 16 vCPUs (AMD EPYC, Intel Xeon)."]}